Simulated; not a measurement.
{"formula": "Sr2Zn2Sb2O", "space_group": "P6_3/mmc", "property": "dielectric response", "method": {"name": "r²SCAN perturbation theory, at 0 K", "program": "dft", "known_error": "In our tests against measurements, in r²SCAN, electronic permittivities of main-group and closed-shell compounds were typically 4% too high (65 crystals), and static ones under 20 were 4% off (85, mostly measured at room temperature)."}, "notes": ["In our tests on crystals that have gaps under 1.5 eV and no Pb or Bi, the electronic permittivity was up to 40% off.", "The indices and the reflectance, at normal incidence, hold well below the gap and above the vibrations, and the polarisability is by Clausius and Mossotti's relation. A single permittivity is a mean over directions, and the single index and the reflectance follow from the mean electronic permittivity. The principal indices are listed lowest first, and the birefringence is their spread.", "Tensors have x along a and y in the plane of a and b, and a Born tensor is that of the atom at its site's listed position, with a row for each direction of the field. An element's sites are numbered in the structure's order.", "The listed frequencies are harmonic, at Γ and transverse, with each degenerate set given once. Stability away from Γ wasn't calculated.", "The values leave out spin–orbit coupling.", "The remaining notes are on the crystal's structure and ground state.", "The gap of an oxide of Zn, Cd, In or tetravalent Sn in r²SCAN is often half the real one.", "With spin–orbit coupling a gap in r²SCAN is usually too narrow, so it needn't be nearer the real one than the gap without."], "caution": "Some of these results are doubtful; see the notes after them.", "values": {"static_permittivity": 17.5, "electronic_permittivity": 9.81, "ionic_permittivity": 7.65, "refractive_index": 3.13, "principal_refractive_indices": [2.672, 3.339, 3.339], "birefringence": 0.666, "reflectance_below_the_gap": 0.266, "electronic_polarisability_Å3_per_formula_unit": 30.2, "static_permittivity_tensor": [[18.4, 0, 0], [0, 18.4, 0], [0, 0, 15.5]], "electronic_permittivity_tensor": [[11.1, 0, 0], [0, 11.1, 0], [0, 0, 7.14]], "born_charges_e": [{"site": "Sr1", "mean": 2.33, "tensor": [[2.16, 0, 0], [0, 2.16, 0], [0, 0, 2.68]]}, {"site": "Sr2", "mean": 2.86, "tensor": [[2.83, 0, 0], [0, 2.83, 0], [0, 0, 2.93]]}, {"site": "Zn", "mean": 1.9, "tensor": [[2.01, 0, 0], [0, 2.01, 0], [0, 0, 1.69]]}, {"site": "Sb", "mean": -2.89, "tensor": [[-3.33, 0, 0], [0, -3.33, 0], [0, 0, -2.01]]}, {"site": "O", "mean": -3.21, "tensor": [[-2.33, 0, 0], [0, -2.33, 0], [0, 0, -4.98]]}], "infrared_active_frequencies_cm-1": [82, 107, 115, 129, 146, 181, 249, 497], "permittivity_that_each_adds": [0.08, 1.83, 1.61, 0.52, 0.05, 1.74, 1.21, 0.61], "other_optical_frequencies_cm-1": [40, 45, 57, 71, 73, 98, 100, 107, 135, 144, 158, 180, 180, 181, 187, 188, 249, 560], "highest_polar_longitudinal_frequency_cm-1": 560}, "structure": {"cell": {"a": 4.458, "c": 19.675}, "sites": [["Sr", "2a", 0, 0, 0], ["Sr", "2b", 0, 0, 0.25], ["Zn", "4f", "1/3", "2/3", 0.1478], ["Sb", "4f", "1/3", "2/3", 0.6098], ["O", "2c", "1/3", "2/3", 0.25]], "relaxed_in": "r²SCAN", "starting_structure": "a guess, made by putting other elements into another crystal's structure, and relaxing or resizing it with learned potentials"}, "ground_state": {"method": "r²SCAN", "program": "dft", "energy_above_hull_meV_per_atom": 0, "magnetic_order": "none"}, "notes_on_the_results": {"notes": ["The k-mesh may be coarse for the vibrations. It wasn't refined further, since a small error in their forces would change the static permittivity by under 4%.", "The least direct gap is only 1.37 eV in r²SCAN, whose gaps are usually too narrow, so the electronic permittivity and the figures that grow with it may be too large. In our tests r²SCAN's ε∞ was 7% above measurement in GaAs, but 29% in Cu₂O, whose band edge has d states.", "Of the 7.65 that the ions add to the mean permittivity, 1.83 comes from the vibration at 107 cm⁻¹ (kinetic energy 66% Sr, 23% Sb and 10% Zn), 1.74 from that at 181 cm⁻¹ (65% Zn and 32% Sb) and 1.61 from that at 115 cm⁻¹ (56% Sr and 42% Sb). The polar vibrations' mean frequency, weighted by what each adds and taken over inverse squares, is 139 cm⁻¹.", "The lowest optical vibration's kinetic energy is 38% Sb, 29% Sr and 29% Zn, and the highest one's 93% O.", "The structure's symmetry forbids piezoelectricity."]}, "run_times": {"this_property": ["r²SCAN DFPT Γ-point phonons, permittivity and Born charges with their ground state (14 atoms, 98 k-points, 507-point k-mesh for the density and further k-points of its own for the field's response): 3.0 min on 16 vCPUs (AMD EPYC)."]}}